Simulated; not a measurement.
{"formula": "TiGe2O6", "space_group": "C2/c", "property": "quasiparticle band gap", "method": {"name": "G₀W₀ from r²SCAN with the DFT code's correction for the incomplete basis, without phonons or spin–orbit coupling, but for the values that name the coupling", "program": "The DFT code, with the basis correction from", "known_error": "In our tests on 28 compounds of Ti, V or Cr, G₀W₀ from r²SCAN with the basis correction and the self-energy's diagonal alone missed 9 measured band gaps by 0.3 eV on average (by 6% in the median) and by 0.9 at worst, and was too wide in 7 and too narrow in 2. It lay from 0.27 eV below to 2.61 eV above the 19 measured optical gaps, which excitons can lower, and differed from them by 32% in the median. Spin–orbit coupling was included in 24 of those tests."}, "notes": ["For the gap with spin–orbit coupling, each band edge is moved as the coupling moves it in r²SCAN.", "Excitons absorb light below this gap: by some tens of meV in a covalent semiconductor, by up to several tenths of an eV in an oxide, and by 1 to 4 eV where molecular ions or separate groups, such as NO₂⁻ or VO₄³⁻, hold them.", "Coordinates of k are in the reciprocal axes of the conventional cell."], "caution": "The crystal's structure or ground state is in some doubt; see the notes after the results.", "values": {"band_gap_eV": 5.82, "gap_type": "indirect", "valence_top_at": "zone-boundary point k = (1, 0, 0)", "conduction_bottom_at": "near k = (0, 0.62, 0)", "least_direct_gap_eV": 5.88, "least_direct_gap_at": "zone-boundary point k = (1, 0, 0)", "numerical_error_eV": 0.25, "quasiparticle_weight_at_valence_top": 0.76, "quasiparticle_weight_at_conduction_bottom": 0.75, "gap_between_the_same_states_in_r²SCAN_eV": 3.89, "gap_between_the_same_states_with_bare_exchange_eV": 16.5, "band_gap_with_spin_orbit_eV": 5.82, "least_direct_gap_with_spin_orbit_eV": 5.88}, "structure": {"cell": {"a": 9.969, "b": 8.89, "c": 5.554, "beta": 109.84}, "sites": [["Ti", "4e", 0, 0.1019, 0.25], ["Ge", "8f", 0.2049, 0.4139, 0.2572], ["O", "8f", 0.1075, 0.0681, 0.6251], ["O", "8f", 0.1346, 0.5232, 0.4444], ["O", "8f", 0.1418, 0.23, 0.2448]], "relaxed_in": "r²SCAN", "starting_structure": "a calculated one from the Materials Project"}, "ground_state": {"method": "r²SCAN", "program": "dft", "energy_above_hull_meV_per_atom": 51, "band_gap_eV": 3.81, "magnetic_order": "none"}, "notes_on_the_results": {"notes": ["At their nearest, the two edges' k-points lie 0.27 Å⁻¹ apart.", "On 32 k-points, with the screening and the empty bands cut off at 100 eV, G₀W₀'s gap is an unconverged 5.88 eV between the final edge states. Extrapolating the mesh, from 16 and 32 points, changes that by −0.01 eV. The DFT code's own correction for the incomplete basis, taken from two further runs on that finer mesh, one without it and one with it and with the program's own choice of bands and screening cutoff, changes it by −0.06 eV. An edge lies between the mesh's points, where the correction is interpolated. The numerical error is about ±0.25 eV, mostly from the basis. The basis's share of that error isn't measured for this crystal, but is taken as 40% of the correction, and at least 0.25 eV.", "The compact d levels of Ti converge very slowly with the basis in GW, so where they form a band edge, the gap rests on the DFT code's correction for that basis, and may be off by a few tenths of an eV. Its accuracy isn't established for Ti, where the error may be larger.", "Spin–orbit coupling changes r²SCAN's gap by under 0.02 eV.", "As is usual, this G₀W₀ takes only the self-energy's diagonal, and linearises the quasiparticle equation. The weights Z are from the runs without the basis correction.", "The DFT code gives the quasiparticle levels and their correction for the basis, and our own scripts extrapolate them in k-points and interpolate them onto a denser mesh of k-points.", "The remaining notes are on the crystal's structure and ground state.", "The crystal's relaxation moved far from the starting structure."]}, "run_times": {"this_property": ["G₀W₀@r²SCAN quasiparticle energies with their ground state (18 atoms, 16 k-points, 602 bands, 100 eV screening cutoff): 52 s on 4 vCPUs (AMD EPYC).", "G₀W₀@r²SCAN quasiparticle energies with their ground state (18 atoms, 32 k-points, 602 bands, 100 eV screening cutoff): 40 s on 16 vCPUs (AMD EPYC).", "r²SCAN single point with band energies, 2 runs (18 atoms, 36 k-points): 8 s (bands at 11 k-points) and 11 s (bands at 2 k-points) on 4 vCPUs (AMD EPYC).", "G₀W₀@r²SCAN quasiparticle energies without the basis correction, with their ground state (18 atoms, 32 k-points, 602 bands, 100 eV screening cutoff): 68 s on 4 vCPUs (Intel Xeon).", "G₀W₀@r²SCAN quasiparticle energies with the basis correction, with their ground state (18 atoms, 32 k-points, 406 bands, 100 eV screening cutoff): 71 s on 4 vCPUs (Intel Xeon).", "r²SCAN+SOC single point with band energies (18 atoms, 36 k-points, with a search for the band edges over many further k-points): 14 s on 16 vCPUs (AMD EPYC).", "Together these used 28 vCPU-minutes."]}}